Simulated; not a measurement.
{"formula": "SeS2", "space_group": "P1", "property": "Seebeck coefficient against doping and temperature", "of": {"carriers": "electrons"}, "method": {"name": "Boltzmann equation at a constant relaxation time, on HSE06's bands with spin–orbit coupling, as our own script fitted them to its levels and r²SCAN's", "program": "The DFT code and BoltzTraP2 26.3.1", "known_error": "In our only tests with gaps over 1 eV in r²SCAN, on three oxides and TiCoSb, whose gaps reach 2.2 eV, it fell short of all 14 measured coefficients, typically by a third."}, "notes": ["BoltzTraP2 interpolated the bands from 608 k-points that symmetry leaves distinct, and misses further points near the edges by about 1 meV.", "Each mass is that of one parabolic band with as many electrons and the same conductivity or Seebeck coefficient.", "While one sign of carrier conducts, the coefficient depends on how the relaxation time changes with energy, and not on its length. The second set of values has scattering in proportion to the density of states, which in doped crystals missed measurements by more, nearly always falling short, and sometimes had the wrong sign.", "Doping only moves the Fermi level in the static crystal's bands, which is crude at 10²¹ per cm³. Phonon drag and polarons are left out, and whether the crystal can be so doped or so heated isn't calculated.", "The remaining notes are on the crystal's structure and ground state.", "The gap in r²SCAN+rVV10 is typically 20 to 30% too narrow, by our tests."], "caution": "Some of these results are doubtful; see the notes after them.", "values": {"net_doping_per_cm3": [1e+18, 1e+19, 1e+20, 1e+21], "seebeck_coefficient_microvolt_per_K": {"300 K": [-486, -291, -129, -63], "600 K": [-609, -413, -231, -108], "900 K": [-687, -489, -298, -137]}, "seebeck_coefficient_with_scattering_by_density_of_states_microvolt_per_K": {"300 K": [-419, -226, -67, -8], "600 K": [-517, -320, -138, -44], "900 K": [-587, -390, -201, -76]}, "seebeck_coefficient_by_axis_microvolt_per_K": {"best conducting": {"300 K": [-492, -298, -136, -71], "600 K": [-623, -426, -244, -118], "900 K": [-701, -503, -312, -145]}, "second": {"300 K": [-475, -280, -113, -19], "600 K": [-572, -375, -189, -48], "900 K": [-632, -434, -241, -80]}, "third": {"300 K": [-464, -269, -106, -28], "600 K": [-576, -380, -197, -67], "900 K": [-650, -452, -261, -115]}}, "conductivity_over_relaxation_time_1e18_per_ohm_m_s": {"300 K": [0.039, 0.39, 3.6, 26], "600 K": [0.034, 0.34, 3.2, 26], "900 K": [0.029, 0.29, 2.8, 24]}, "conductivity_over_relaxation_time_by_axis_1e18_per_ohm_m_s": {"best conducting": {"300 K": [0.079, 0.79, 7.7, 66], "600 K": [0.074, 0.73, 7.2, 65], "900 K": [0.068, 0.68, 6.7, 62]}, "second": {"300 K": [0.028, 0.28, 2.4, 9.8], "600 K": [0.02, 0.2, 1.8, 8.5], "900 K": [0.014, 0.14, 1.3, 7.3]}, "third": {"300 K": [0.01, 0.1, 0.79, 3.3], "600 K": [0.0071, 0.07, 0.61, 3.1], "900 K": [0.0052, 0.052, 0.48, 2.9]}}, "fermi_level_above_the_conduction_band_bottom_eV": {"300 K": [-0.08, -0.02, 0.07, 0.25], "600 K": [-0.23, -0.1, 0.03, 0.23], "900 K": [-0.4, -0.22, -0.04, 0.2]}, "conductivity_mass_in_electron_masses": {"300 K": [0.72, 0.73, 0.78, 1.1], "600 K": [0.84, 0.84, 0.88, 1.1], "900 K": [0.96, 0.97, 0.99, 1.2]}, "seebeck_mass_in_electron_masses": {"300 K": [0.94, 0.95, 1.1, 2.1], "600 K": [1.2, 1.2, 1.3, 2.0], "900 K": [1.5, 1.5, 1.6, 1.8]}, "highest_power_factor_over_relaxation_time_1e10_W_per_m_K2_s": {"300 K": 10, "600 K": 30, "900 K": 46}, "doping_at_that_power_factor_per_cm3": {"300 K": 1e+21, "600 K": 1e+21, "900 K": 9e+20}, "seebeck_coefficient_at_that_power_factor_microvolt_per_K": {"300 K": -63, "600 K": -108, "900 K": -144}, "with_a_coefficient_of_at_least_100_microvolt_per_K": {"highest_power_factor_over_relaxation_time_1e10_W_per_m_K2_s": {"300 K": 6.4}, "doping_at_that_power_factor_per_cm3": {"300 K": 2e+20}, "seebeck_coefficient_at_that_power_factor_microvolt_per_K": {"300 K": -101}}, "gap_of_these_bands_eV": 2.4}, "structure": {"cell": {"a": 4.532, "b": 6.285, "c": 6.257, "alpha": 78.89, "beta": 88.56, "gamma": 69.65}, "sites": [["Se", "1a", 0, 0, 0], ["Se", "1a", 0.0176, 0.0066, 0.3744], ["S", "1a", 0.1636, 0.3077, 0.3815], ["S", "1a", 0.5703, 0.2996, 0.8747], ["S", "1a", 0.7155, 0.5695, 0.7451], ["S", "1a", 0.752, 0.5701, 0.4123]], "relaxed_in": "r²SCAN+rVV10", "starting_structure": "a calculated one from the Alexandria database"}, "ground_state": {"method": "r²SCAN+rVV10", "program": "dft", "energy_above_hull_meV_per_atom": 45, "magnetic_order": "none"}, "notes_on_the_results": {"notes": ["The bands are r²SCAN's, corrected by a fit to HSE06's own levels at 67 k-points. Near the edges the fit misses a point that is left out of it by about 4 meV, on average.", "The bands have a gap of 2.40 eV, against a gap of 1.74 eV in r²SCAN with spin–orbit coupling.", "Within 0.3 eV of their bottom, the conduction bands have minima at the zone-boundary point k = (0, 0.5, 0.5) (one valley). Here k is in the reciprocal axes of the conventional cell. Valleys with a barrier of under 15 meV between them count as one.", "The values without an axis are for grains of all orientations side by side. In so low a symmetry the axes are the conductivity's principal ones, which are found anew at each doping and temperature. It can conduct under 5% as well along the third as it does at best, so the coefficient there is of little use.", "The highest power factor is sought among the dopings of 10¹⁷ to 10²¹ per cm³ that give the coefficient the carriers' own sign, and leave the Fermi level within 0.5 eV of the gap. At 300 and 600 K it is still rising at one of those limits. At 300 K its coefficient is under 100 μV/K in size, so the carriers' own conduction of heat would leave a poor thermoelectric."]}, "run_times": {"this_property": ["r²SCAN single point, 2 runs (6 atoms): 8 s (60 k-points) and 18 s (240 k-points) on 4 vCPUs (AMD EPYC).", "r²SCAN single point with band energies (6 atoms, 60 k-points, bands at 214 k-points): 9 s on 16 vCPUs (AMD EPYC).", "r²SCAN single point with band energies, 2 runs (6 atoms, 60 k-points): 6 s (bands at 15 k-points) and 12 s (bands at 75 k-points) on 4 vCPUs (AMD EPYC).", "r²SCAN+SOC single point with band energies, 7 runs (6 atoms, 60 k-points): from 9 s (bands at 19 k-points) to 27 s (bands at 152 k-points) on 16 vCPUs (AMD EPYC), summing to 2.2 min.", "Gaussian-process model of a hybrid's correction to the bands, 3 runs: 3 s each on 4 vCPUs (AMD EPYC), summing to 9 s.", "HSE06+SOC single point with band energies, 2 runs (6 atoms, 36 k-points, light settings): 81 s (bands at 20 k-points) and 93 s (bands at 28 k-points) on 16 vCPUs (AMD EPYC).", "BoltzTraP2, band interpolation and Boltzmann transport (6 atoms, 12 bands, 608 irreducible k-points): 12 s on 4 vCPUs (AMD EPYC).", "BoltzTraP2, band interpolation and search for valleys (6 atoms, 12 bands, 608 irreducible k-points): 8 s on 4 vCPUs (AMD EPYC).", "Together these used 88 vCPU-minutes."]}}